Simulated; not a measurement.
{"fragment": "CH2CCC", "formula": "C4H2", "face": "Ru(10-15)", "about": "Part of a network of reactions for the thermal atomic layer deposition of Ru on itself. The slab was cut from the crystal at rev-vdW-DF2's lattice (a = 2.711, c = 4.276 Å), and is 7.2 Å thick, with its lowest 50% of atoms held. It has narrow (0001) terraces, between steps of both close-packed sorts. In rev-vdW-DF2's tests of this slab with Cl, CO and an adatom, a finer k-mesh than the energies' moved an energy of adsorption by up to 0.01 eV (0.6%), a wider cell (where the site was the same) by 0.01 eV (0.6%), and more held layers by 0.13 eV (7.0%), where the percentages are of those energies' mean size.", "method": "Plane-wave PAW DFT. rev-vdW-DF2 made the structures and vibrations, from starts that learned potentials proposed, and r²SCAN+rVV10, optB88-vdW and RPBE are single points on those structures. optB88-vdW is close kin to rev-vdW-DF2, so their agreement shows little, and RPBE has no dispersion, so it binds large fragments too weakly. A star marks what is adsorbed. Each fragment is alone in its cell on a clean face, where a film that grows is crowded and rough. Energies are electronic, with no zero-point energy unless they say so. The slab is Ru80, with its lowest 40 atoms held, in a cell of 1.35 nm² by 25 Å, with a dipole correction. Its k-mesh is 2×2 shifted for structures and 3×3 for energies, which are extrapolated from a Gaussian smearing of 0.2 eV. Each energy had a search for lower electronic states. rev-vdW-DF2's also tested for a magnet, and the other methods have spin only where it found one. Free molecules and solids were relaxed in rev-vdW-DF2 too, in cells and meshes of their own, and each method has one cutoff for them and the slab. Atoms count as bonded within 1.22 times the sum of their covalent radii plus 0.1 Å, and hollows of different stacking aren't told apart. Wavenumbers are with the slab held still, so by the reduced mass the stretch of a bond to one of its atoms is too low, by up to about half where that atom is much the lighter.", "search": "The learned potential PET-MAD relaxed 112 starts, which were made by docking it at random sites. It then tried 64 changes to the lowest. Another learned potential relaxed 144 more starts. DFT relaxed 5 of the proposed structures.", "known_errors": ["Against 9 binding energies of H, O and small molecules on Ru, Rh and Ir, derived from measurements, the mean absolute error was 0.33 eV (29% of the mean size) in rev-vdW-DF2, 0.49 (43%) in r²SCAN+rVV10, 0.33 (29%) in optB88-vdW and 0.29 (25%) in RPBE. In rev-vdW-DF2, all of them were too strong. RPBE's error is mostly that of NH₃ and two alkanes, which it binds too weakly or not at all. In rev-vdW-DF2, 7 differences between them of over 0.2 eV (0.61 on average) were 25% off, and 100% had the right sign. So rev-vdW-DF2 missed our pass mark (0.2 eV and 25%, with differences under 50% off and 85% right in sign). Trends between faces are barely tested. No measured case had a halogen, a precursor or a large ligand, or was on Mo or a compound.", "A random 75 early fragments were searched again, about three times as hard and from another seed. In rev-vdW-DF2 that found a state over 0.1 eV lower (3% of a mean formation energy) in 6 of them, by at most 0.8 eV. The larger ones among them had had about 50 to 65 starts on PET-MAD, where later ones have 112."], "first_starts_that_became_something_else_on_PET-MAD": {"cyclo[CCCCH2]*": 1, "CH2C(C)C*": 1, "cyclo[C(CH2)CC]*": 1}, "formation_energy_eV": {"reaction": "4 CH4(g) → CH2CCC* + 7 H2(g)", "rev-vdW-DF2": 3.91, "r²SCAN+rVV10": 4.32, "optB88-vdW": 4.05, "RPBE": 5.25, "range": "1.34 eV, 31% of their mean size (0.41 eV without RPBE)", "signs": "agree"}, "in_rev-vdW-DF2": {"bonded": "C to 3 Ru; C to 2 Ru (×2); C to 1 Ru", "bonds_to_the_slab_Å": {"C1–Ru(s)": [1.99, 2.09, 2.1], "C2–Ru(s)": [2.28, 2.28], "C3–Ru(s)": [2.08, 2.17], "C4–Ru(s)": [2.26]}, "own_bonds_Å": {"C1–C2": 1.36, "C2–C3": 1.36, "C3–C4": 1.41, "C4–H5": 1.1, "C4–H6": 1.09}, "bader_charge_e": -0.92, "bader_charges_e": {"C1": -0.39, "C2": -0.35, "C3": -0.18, "C4": -0.09, "H5": 0.05, "H6": 0.05}, "work_function_eV": {"clean": 4.87, "with_it": 4.76}, "d_band_centre_of_the_bonded_atoms_when_clean_eV": -1.45, "largest_move_of_a_slab_atom_Å": 0.14, "wavenumbers_cm-1": "142 219 236 293 318 358 399 427 502 684 862 897 1017 1275 1420 1639 3008 3116", "poses_and_their_eV_above_it_on_the_structures_mesh": [["C to 3 Ru; C to 2 Ru (×2); C to 1 Ru", 0.0], ["C to 3 Ru; C to 2 Ru (×2); C to 1 Ru", 0.17], ["C to 3 Ru (×2); C to 2 Ru; C to 1 Ru", 0.17], ["C to 4 Ru; C to 2 Ru (×2); C to 1 Ru", 0.19], ["C to 3 Ru; C to 2 Ru; C to 1 Ru", 0.33]], "structure_Å": "C1 0.00 0.00 -0.01; C2 1.12 0.10 0.74; C3 2.24 0.29 1.50; C4 3.10 -0.63 2.15; H5 2.67 -1.45 2.73; H6 4.08 -0.28 2.47; Ru(s) 0.28 1.44 -1.50; Ru(s) 0.59 -1.36 -1.49; Ru(s) -1.87 -0.21 -0.64; Ru(s) 2.63 1.62 -0.05; Ru(s) 2.90 -1.08 -0.06"}, "run_times": ["a search for a fragment's poses with the learned potential PET-MAD (86 atoms): 341 s on 16 vCPUs (AMD EPYC).", "relaxations with a learned potential, and not DFT (86 atoms): 15 s on one shared H100.", "rev-vdW-DF2 relaxation of a slab, 6 runs (80 to 86 atoms): 45 to 631 s each on 16 vCPUs (AMD EPYC, Intel Xeon).", "rev-vdW-DF2 single point on a slab, with a search for lower electronic states, 3 runs (80 to 86 atoms): 31 to 820 s each on 16 vCPUs (AMD EPYC, Intel Xeon).", "r²SCAN+rVV10 single point on a slab, with a search for lower electronic states, 2 runs (80 to 86 atoms): 170 to 220 s each on 16 vCPUs (AMD EPYC).", "optB88-vdW single point on a slab, with a search for lower electronic states, 2 runs (80 to 86 atoms): 45 to 73 s each on 16 vCPUs (AMD EPYC).", "RPBE single point on a slab, with a search for lower electronic states, 2 runs (80 to 86 atoms): 39 to 79 s each on 16 vCPUs (AMD EPYC).", "rev-vdW-DF2 force constants of an adsorbate by finite differences in the DFT code (86 atoms): 2,539 s on 16 vCPUs (Intel Xeon)."]}